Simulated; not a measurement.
{"formula": "La2Pt4AuSb3", "space_group": "P-4m2", "property": "Mössbauer parameters", "of": {"nucleus": "197Au"}, "method": {"name": "r²SCAN", "program": "dft", "known_error": "Those of linear gold(I) were 11 to 38% too small, and those of square-planar gold(III) up to 1.9 mm/s off, most of all where the measured one is near zero."}, "notes": ["Spin–orbit coupling is left out, which can move the gradients at and beside Pt, Au and Sb. In our tests it moved some heavy elements' by next to nothing, and Bi's in Bi₂Se₃ by over half."], "values": {"sites": {"Au": {"isomer_shift_mm_per_s": null, "quadrupole_splitting_mm_per_s": 1.36, "Vzz_1e21_V_per_m2": 12.9, "asymmetry": 0, "Vzz_axis": "along c"}}}, "structure": {"cell": {"a": 4.64, "c": 10.428}, "sites": [["La", "2g", 0, 0.5, 0.247], ["Pt", "1a", 0, 0, 0], ["Pt", "1b", 0.5, 0.5, 0], ["Pt", "2g", 0, 0.5, 0.6269], ["Au", "1c", 0.5, 0.5, 0.5], ["Sb", "1d", 0, 0, 0.5], ["Sb", "2g", 0, 0.5, 0.8723]], "relaxed_in": "r²SCAN", "starting_structure": "a calculated one from the Alexandria database"}, "ground_state": {"method": "r²SCAN", "program": "dft", "energy_above_hull_meV_per_atom": 29, "magnetic_order": "none"}, "notes_on_the_results": {"notes": ["The parameters are for atoms at rest. Velocities are for the γ ray of 77.3 keV. The splitting has the sign of eQVzz, for the ground level's tabulated quadrupole moment Q of +547 mb (Stone, IAEA, INDC(NDS)-0833, 2021).", "At Au the isomer shift comes out as +1.98 mm/s.", "By Löwdin's projections in the DFT code, Au's d orbitals hold 9.70 electrons, and dxy + dx²−y² − (dxz + dyz)/2 − dz² is −0.01, with z along the axis of Vzz. These counts move charge from anions to cations, so they compare only between sites with like neighbours, and to about 0.03 electron. A positive imbalance makes Vzz more positive, but uneven p orbitals, which aren't counted, often outweigh it.", "The isomer shift is against a source in Pt, from the density at the nucleus by a straight line that is fitted to the measured shifts of 12 sites. It misses those by nearly a fifth of their range, so the shift isn't given as a value."]}, "run_times": {"this_property": ["r²SCAN single point with electric field gradients (10 atoms, 1,800 k-points): 1.7 min on 4 vCPUs (Intel Xeon).", "r²SCAN single point with electric field gradients on a coarser k-mesh as a check (10 atoms, 784 k-points): 89 s on 4 vCPUs (Intel Xeon).", "r²SCAN single point (10 atoms, 384 k-points): 58 s on 4 vCPUs (AMD EPYC).", "Together these used 17 vCPU-minutes."]}}